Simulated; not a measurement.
{"formula": "CsKB8O12F2", "space_group": "P321", "property": "band gap", "method": {"name": "HSE06, without phonons or spin–orbit coupling, but for the values that name the coupling", "program": "dft"}, "structure": {"cell": {"a": 6.619, "c": 7.608}, "sites": [["Cs", "1a", 0, 0, 0], ["K", "1b", 0, 0, 0.5], ["B", "2d", "1/3", "2/3", 0.237], ["B", "6g", 0.0976, 0.5964, 0.7024], ["O", "6g", 0.1255, 0.67, 0.2956], ["O", "6g", 0.168, 0.4325, 0.7001], ["F", "2d", "1/3", "2/3", 0.0488]], "relaxed_in": "r²SCAN", "starting_structure": "a calculated one from the Open Quantum Materials Database"}, "values": {"band_gap_eV": 8.12, "gap_type": "indirect", "valence_top_at": "L", "conduction_bottom_at": "Γ", "least_direct_gap_eV": 8.36, "least_direct_gap_at": "Γ", "band_gap_with_spin_orbit_eV": 8.12}, "ground_state": {"method": "r²SCAN", "program": "dft", "energy_above_hull_meV_per_atom": 0, "band_gap_eV": 6.97, "magnetic_order": "none"}, "notes_on_the_results": {"notes": ["Spin–orbit coupling doesn't change the gap in r²SCAN on this structure, and so is taken not to change HSE06's."], "on_the_method": {"known_error": "In our tests on 19 crystals other than halides to which it gave over 6 eV, HSE06 missed the measured gap, mostly an edge of absorption, by 0.65 eV on average, and was usually too narrow."}}, "run_times": {"this_property": ["HSE06 single point with band energies (24 atoms, 18 k-points, bands at 2 k-points): 28 s on 16 vCPUs (Intel Xeon).", "r²SCAN+SOC single point with band energies (24 atoms, 36 k-points, with a search for the band edges over many further k-points): 21 s on 16 vCPUs (AMD EPYC).", "Together these used 13 vCPU-minutes.", "Of these, the runs added for a study of the band edges with spin–orbit coupling (methods run: r²SCAN+SOC) used 5.6 vCPU-minutes.", "A calculation may also rest on runs that weren't added for it."]}}